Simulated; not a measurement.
{"material": "amorphous Be₀.₆Si₀.₄O₁.₄ on GaN", "family": "amorphous insulators on GaN and silicon carbide", "design": {"channel": "GaN", "host": "Be", "guest": "Si", "share": 0.4, "nitrogen": 0}, "what": "one periodic stack of amorphous Be₀.₆Si₀.₄O₁.₄ and GaN(0001), with two interfaces", "formula": "Be34Ga120H18N120O89Si23", "method": "Quenched from the melt with the learned potential PET-MAD, and partly relaxed in r²SCAN with the channel's inner planes held. The barriers use this stack's line-up, HSE06 edges for the channel, and dielectric-dependent PBE0 edges for the vibrating glass. The channel is two mirrored halves, whose backs are capped with hydrogen and face each other across a gap.", "check_against_measurements": {"summary": "Barriers for holes were compared with 18 photoemission values from three groups, mostly of simple oxides on GaN. A change of insulator within one group's values was 0.63 eV off, against 1.03 eV for predicting no change, but among the metal oxides alone it was hardly better than predicting no change. Barriers for electrons failed the same check (1.6 eV off, no better than no change), and oxynitrides, the interface's own dipole and the other properties are unchecked.", "properties": {"barrier for holes": {"bar": "missed, with an error in a change of 0.63 eV, where 0.5 was allowed and predicting no change gives 1.03", "least_change_taken_as_resolved": "0.65 eV"}}, "failed": {"barrier for electrons": "an error in a change of 1.63 eV, against a bar of 0.50 and 1.60 for predicting no change"}}, "known_limit": "Against 12 measured cases on GaN and SiC, ten of this method's conduction edges were within about 0.8 eV, as often high as low. MgO's was about 3 eV too low, and that of an oxide of Al and Ti 1.5 eV too high. So a change in the barrier for electrons between insulators was no better than predicting none.", "caveats": ["By our own rule, a cell is partly crystallised if its cations' strongest Bragg peak is over half a perfect crystal's. Glassy ones have 0.15 to 0.4 of it, and some lie between.", "The hybrid's gaps of these glasses can miss those of real films by about 2 eV either way. Silica's is 9.9 eV against a measured 8.9 (Afanas'ev and Stesmans, 2000), and MgO's barriers on GaN are 2.3 eV for holes and 0.1 for electrons, against a measured 1.2 and 2.8 (Supardan and colleagues, 2019)."], "quench_ps": 13.8, "partly_crystallised": false, "strongest_bragg_peak_of_the_cations": 0.157, "barriers_ev": {"electrons": 3.253, "holes": 2.275}, "r2scan_gap_at_one_k_point_ev": 2.017, "largest_force_left_ev_angstrom": 0.082, "structure_from_learned_potential": {"lattice_angstrom": [[9.567, 5.524, 0.0], [-9.567, 5.524, 0.0], [0.0, 0.0, 46.809]], "sites_fractional": [["Ga", 0.9936, 0.4982, 0.5983], ["Ga", 0.1624, 0.8275, 0.5997], ["Ga", 0.9962, 0.9976, 0.6022], ["Ga", 0.1678, 0.3353, 0.6009], ["Ga", 0.3287, 0.6613, 0.5991], ["Ga", 0.336, 0.1678, 0.6008], ["Ga", 0.5005, 0.4964, 0.6003], ["Ga", 0.6623, 0.8292, 0.5999], ["Ga", 0.4883, 0.9926, 0.5985], ["Ga", 0.6652, 0.3343, 0.5962], ["Ga", 0.8358, 0.6688, 0.6002], ["Ga", 0.821, 0.1575, 0.5978], ["N", 0.1634, 0.6608, 0.5847], ["N", 0.3263, 0.9972, 0.5861], ["N", 0.1648, 0.1655, 0.5883], ["N", 0.335, 0.4988, 0.5859], ["N", 0.4953, 0.8287, 0.5852], ["N", 0.4973, 0.3318, 0.5842], ["N", 0.6666, 0.6657, 0.5869], ["N", 0.8309, 0.9958, 0.5858], ["N", 0.6564, 0.1621, 0.5845], ["N", 0.8298, 0.502, 0.584], ["N", 0.0012, 0.8366, 0.5857], ["N", 0.994, 0.3274, 0.5872], ["Ga", 0.1666, 0.6663, 0.5437], ["Ga", 0.3322, 0.9998, 0.5442], ["Ga", 0.1663, 0.166, 0.5454], ["Ga", 0.3341, 0.5, 0.5443], ["Ga", 0.4995, 0.8325, 0.5439], ["Ga", 0.4992, 0.3332, 0.5435], ["Ga", 0.6668, 0.6663, 0.5447], ["Ga", 0.8335, 0.9988, 0.5442], ["Ga", 0.665, 0.1659, 0.5432], ["Ga", 0.8331, 0.5011, 0.5432], ["Ga", 0.0004, 0.8342, 0.5444], ["Ga", 0.9998, 0.3328, 0.5445], ["N", 0.0, 0.5, 0.5302], ["N", 0.1667, 0.8333, 0.5302], ["N", 0.0, 0.0, 0.5302], ["N", 0.1667, 0.3333, 0.5302], ["N", 0.3333, 0.6667, 0.5302], ["N", 0.3333, 0.1667, 0.5302], ["N", 0.5, 0.5, 0.5302], ["N", 0.6667, 0.8333, 0.5302], ["N", 0.5, 0.0, 0.5302], ["N", 0.6667, 0.3333, 0.5302], ["N", 0.8333, 0.6667, 0.5302], ["N", 0.8333, 0.1667, 0.5302], ["Ga", 0.0, 0.5, 0.4884], ["Ga", 0.1667, 0.8333, 0.4884], ["Ga", 0.0, 0.0, 0.4884], ["Ga", 0.1667, 0.3333, 0.4884], ["Ga", 0.3333, 0.6667, 0.4884], ["Ga", 0.3333, 0.1667, 0.4884], ["Ga", 0.5, 0.5, 0.4884], ["Ga", 0.6667, 0.8333, 0.4884], ["Ga", 0.5, 0.0, 0.4884], ["Ga", 0.6667, 0.3333, 0.4884], ["Ga", 0.8333, 0.6667, 0.4884], ["Ga", 0.8333, 0.1667, 0.4884], ["N", 0.1667, 0.6667, 0.4748], ["N", 0.3333, 1.0, 0.4748], ["N", 0.1667, 0.1667, 0.4748], ["N", 0.3333, 0.5, 0.4748], ["N", 0.5, 0.8333, 0.4748], ["N", 0.5, 0.3333, 0.4748], ["N", 0.6667, 0.6667, 0.4748], ["N", 0.8333, 1.0, 0.4748], ["N", 0.6667, 0.1667, 0.4748], ["N", 0.8333, 0.5, 0.4748], ["N", 0.0, 0.8333, 0.4748], ["N", 1.0, 0.3333, 0.4748], ["Ga", 0.1667, 0.6667, 0.433], ["Ga", 0.3333, 1.0, 0.433], ["Ga", 0.1667, 0.1667, 0.433], ["Ga", 0.3333, 0.5, 0.433], ["Ga", 0.5, 0.8333, 0.433], ["Ga", 0.5, 0.3333, 0.433], ["Ga", 0.6667, 0.6667, 0.433], ["Ga", 0.8333, 1.0, 0.433], ["Ga", 0.6667, 0.1667, 0.433], ["Ga", 0.8333, 0.5, 0.433], ["Ga", 0.0, 0.8333, 0.433], ["Ga", 1.0, 0.3333, 0.433], ["N", 0.0, 0.5, 0.4193], ["N", 0.1667, 0.8333, 0.4193], ["N", 0.0, 0.0, 0.4193], ["N", 0.1667, 0.3333, 0.4193], ["N", 0.3333, 0.6667, 0.4193], ["N", 0.3333, 0.1667, 0.4193], ["N", 0.5, 0.5, 0.4193], ["N", 0.6667, 0.8333, 0.4193], ["N", 0.5, 0.0, 0.4193], ["N", 0.6667, 0.3333, 0.4193], ["N", 0.8333, 0.6667, 0.4193], ["N", 0.8333, 0.1667, 0.4193], ["Ga", 0.0, 0.5, 0.3775], ["Ga", 0.1667, 0.8333, 0.3775], ["Ga", 0.0, 0.0, 0.3775], ["Ga", 0.1667, 0.3333, 0.3775], ["Ga", 0.3333, 0.6667, 0.3775], ["Ga", 0.3333, 0.1667, 0.3775], ["Ga", 0.5, 0.5, 0.3775], ["Ga", 0.6667, 0.8333, 0.3775], ["Ga", 0.5, 0.0, 0.3775], ["Ga", 0.6667, 0.3333, 0.3775], ["Ga", 0.8333, 0.6667, 0.3775], ["Ga", 0.8333, 0.1667, 0.3775], ["N", 0.1667, 0.6667, 0.3638], ["N", 0.3333, 1.0, 0.3638], ["N", 0.1667, 0.1667, 0.3638], ["N", 0.3333, 0.5, 0.3638], ["N", 0.5, 0.8333, 0.3638], ["N", 0.5, 0.3333, 0.3638], ["N", 0.6667, 0.6667, 0.3638], ["N", 0.8333, 1.0, 0.3638], ["N", 0.6667, 0.1667, 0.3638], ["N", 0.8333, 0.5, 0.3638], ["N", 0.0, 0.8333, 0.3638], ["N", 1.0, 0.3333, 0.3638], ["H", 0.3333, 1.0, 0.342], ["H", 0.1667, 0.1667, 0.342], ["H", 0.3333, 0.5, 0.342], ["H", 0.5, 0.8333, 0.342], ["H", 0.6667, 0.6667, 0.342], ["H", 0.6667, 0.1667, 0.342], ["H", 0.8333, 0.5, 0.342], ["H", 0.0, 0.8333, 0.342], ["H", 1.0, 0.3333, 0.342], ["Ga", 1.0, 0.4959, 0.0037], ["Ga", 0.1685, 0.8377, 0.0011], ["Ga", 0.9999, 0.9954, 0.003], ["Ga", 0.1661, 0.3248, 0.0013], ["Ga", 0.3233, 0.6521, 0.9991], ["Ga", 0.3482, 0.1628, 0.9996], ["Ga", 0.4971, 0.4944, 0.9943], ["Ga", 0.665, 0.8296, 0.0025], ["Ga", 0.5046, 0.9956, 0.9993], ["Ga", 0.6722, 0.3323, 0.9999], ["Ga", 0.8327, 0.6682, 0.0008], ["Ga", 0.8356, 0.1656, 0.0028], ["N", 0.1658, 0.6681, 0.0137], ["N", 0.3414, 0.9971, 0.0146], ["N", 0.1746, 0.1608, 0.0125], ["N", 0.3346, 0.4917, 0.0131], ["N", 0.4931, 0.8219, 0.0129], ["N", 0.505, 0.3354, 0.012], ["N", 0.6598, 0.6591, 0.0128], ["N", 0.8323, 0.9958, 0.0159], ["N", 0.6662, 0.1647, 0.0145], ["N", 0.8341, 0.5017, 0.0138], ["N", 0.9992, 0.8299, 0.0153], ["N", 0.0028, 0.3293, 0.0161], ["Ga", 0.1675, 0.6678, 0.0555], ["Ga", 0.3349, 1.0, 0.0557], ["Ga", 0.1685, 0.1663, 0.0552], ["Ga", 0.3349, 0.4994, 0.0548], ["Ga", 0.4983, 0.8318, 0.0551], ["Ga", 0.5008, 0.3348, 0.0544], ["Ga", 0.6646, 0.6644, 0.0549], ["Ga", 0.833, 0.9995, 0.0567], ["Ga", 0.6658, 0.1663, 0.0557], ["Ga", 0.8329, 0.5002, 0.0557], ["Ga", 0.9998, 0.8324, 0.0563], ["Ga", 0.0005, 0.3324, 0.0568], ["N", 0.0, 0.5, 0.0692], ["N", 0.1667, 0.8333, 0.0692], ["N", 0.0, 0.0, 0.0692], ["N", 0.1667, 0.3333, 0.0692], ["N", 0.3333, 0.6667, 0.0692], ["N", 0.3333, 0.1667, 0.0692], ["N", 0.5, 0.5, 0.0692], ["N", 0.6667, 0.8333, 0.0692], ["N", 0.5, 0.0, 0.0692], ["N", 0.6667, 0.3333, 0.0692], ["N", 0.8333, 0.6667, 0.0692], ["N", 0.8333, 0.1667, 0.0692], ["Ga", 0.0, 0.5, 0.111], ["Ga", 0.1667, 0.8333, 0.111], ["Ga", 0.0, 0.0, 0.111], ["Ga", 0.1667, 0.3333, 0.111], ["Ga", 0.3333, 0.6667, 0.111], ["Ga", 0.3333, 0.1667, 0.111], ["Ga", 0.5, 0.5, 0.111], ["Ga", 0.6667, 0.8333, 0.111], ["Ga", 0.5, 0.0, 0.111], ["Ga", 0.6667, 0.3333, 0.111], ["Ga", 0.8333, 0.6667, 0.111], ["Ga", 0.8333, 0.1667, 0.111], ["N", 0.1667, 0.6667, 0.1246], ["N", 0.3333, 1.0, 0.1246], ["N", 0.1667, 0.1667, 0.1246], ["N", 0.3333, 0.5, 0.1246], ["N", 0.5, 0.8333, 0.1246], ["N", 0.5, 0.3333, 0.1246], ["N", 0.6667, 0.6667, 0.1246], ["N", 0.8333, 1.0, 0.1246], ["N", 0.6667, 0.1667, 0.1246], ["N", 0.8333, 0.5, 0.1246], ["N", 0.0, 0.8333, 0.1246], ["N", 1.0, 0.3333, 0.1246], ["Ga", 0.1667, 0.6667, 0.1665], ["Ga", 0.3333, 1.0, 0.1665], ["Ga", 0.1667, 0.1667, 0.1665], ["Ga", 0.3333, 0.5, 0.1665], ["Ga", 0.5, 0.8333, 0.1665], ["Ga", 0.5, 0.3333, 0.1665], ["Ga", 0.6667, 0.6667, 0.1665], ["Ga", 0.8333, 1.0, 0.1665], ["Ga", 0.6667, 0.1667, 0.1665], ["Ga", 0.8333, 0.5, 0.1665], ["Ga", 0.0, 0.8333, 0.1665], ["Ga", 1.0, 0.3333, 0.1665], ["N", 0.0, 0.5, 0.1801], ["N", 0.1667, 0.8333, 0.1801], ["N", 0.0, 0.0, 0.1801], ["N", 0.1667, 0.3333, 0.1801], ["N", 0.3333, 0.6667, 0.1801], ["N", 0.3333, 0.1667, 0.1801], ["N", 0.5, 0.5, 0.1801], ["N", 0.6667, 0.8333, 0.1801], ["N", 0.5, 0.0, 0.1801], ["N", 0.6667, 0.3333, 0.1801], ["N", 0.8333, 0.6667, 0.1801], ["N", 0.8333, 0.1667, 0.1801], ["Ga", 0.0, 0.5, 0.2219], ["Ga", 0.1667, 0.8333, 0.2219], ["Ga", 0.0, 0.0, 0.2219], ["Ga", 0.1667, 0.3333, 0.2219], ["Ga", 0.3333, 0.6667, 0.2219], ["Ga", 0.3333, 0.1667, 0.2219], ["Ga", 0.5, 0.5, 0.2219], ["Ga", 0.6667, 0.8333, 0.2219], ["Ga", 0.5, 0.0, 0.2219], ["Ga", 0.6667, 0.3333, 0.2219], ["Ga", 0.8333, 0.6667, 0.2219], ["Ga", 0.8333, 0.1667, 0.2219], ["N", 0.1667, 0.6667, 0.2356], ["N", 0.3333, 1.0, 0.2356], ["N", 0.1667, 0.1667, 0.2356], ["N", 0.3333, 0.5, 0.2356], ["N", 0.5, 0.8333, 0.2356], ["N", 0.5, 0.3333, 0.2356], ["N", 0.6667, 0.6667, 0.2356], ["N", 0.8333, 1.0, 0.2356], ["N", 0.6667, 0.1667, 0.2356], ["N", 0.8333, 0.5, 0.2356], ["N", 0.0, 0.8333, 0.2356], ["N", 1.0, 0.3333, 0.2356], ["H", 0.3333, 1.0, 0.2574], ["H", 0.1667, 0.1667, 0.2574], ["H", 0.3333, 0.5, 0.2574], ["H", 0.5, 0.8333, 0.2574], ["H", 0.6667, 0.6667, 0.2574], ["H", 0.6667, 0.1667, 0.2574], ["H", 0.8333, 0.5, 0.2574], ["H", 0.0, 0.8333, 0.2574], ["H", 1.0, 0.3333, 0.2574], ["O", 0.5965, 0.8901, 0.7634], ["O", 0.3524, 0.1733, 0.7198], ["O", 0.827, 0.3143, 0.6761], ["O", 0.1716, 0.9031, 0.9652], ["O", 0.3945, 0.1906, 0.6383], ["O", 0.5399, 0.9779, 0.9611], ["O", 0.6965, 0.8609, 0.9607], ["O", 0.0128, 0.1408, 0.9126], ["O", 0.1846, 0.0978, 0.8537], ["O", 0.8828, 0.8052, 0.6896], ["O", 0.6729, 0.3519, 0.6366], ["Be", 0.0248, 0.1041, 0.6671], ["Si", 0.0329, 0.5391, 0.9032], ["O", 0.9839, 0.1549, 0.8349], ["O", 0.8008, 0.9747, 0.7108], ["Si", 0.2559, 0.8165, 0.7164], ["O", 0.9139, 0.6648, 0.7332], ["Be", 0.8849, 0.7882, 0.8919], ["O", 0.5922, 0.5318, 0.8351], ["Si", 0.1863, 0.0626, 0.7143], ["O", 0.7287, 0.0269, 0.9161], ["O", 0.3688, 0.0894, 0.8191], ["O", 0.1168, 0.481, 0.6792], ["Si", 0.1836, 0.845, 0.8937], ["Si", 0.5778, 0.2779, 0.8895], ["Be", 0.8481, 0.4332, 0.9476], ["Si", 0.6893, 0.0081, 0.9499], ["Be", 0.909, 0.8351, 0.655], ["Si", 0.5709, 0.2759, 0.7735], ["Si", 0.764, 0.819, 0.7084], ["O", 0.8978, 0.4111, 0.8258], ["O", 0.8287, 0.7096, 0.9628], ["Be", 0.7249, 0.1449, 0.8988], ["Be", 0.8673, 0.014, 0.9031], ["O", 0.4812, 0.4819, 0.9548], ["O", 0.898, 0.5159, 0.9206], ["Si", 0.4915, 0.3196, 0.7156], ["Si", 0.6131, 0.9598, 0.6488], ["O", 0.6994, 0.0365, 0.826], ["O", 0.1774, 0.9064, 0.7132], ["Si", 0.9801, 0.5637, 0.7431], ["Be", 0.8732, 0.4841, 0.7999], ["O", 0.2767, 0.7636, 0.6852], ["O", 0.6494, 0.0294, 0.6801], ["O", 0.4228, 0.2638, 0.7786], ["O", 0.1362, 0.6506, 0.727], ["O", 0.3812, 0.5544, 0.8137], ["Si", 0.8254, 0.1001, 0.8482], ["O", 0.9635, 0.9923, 0.9638], ["Si", 0.8369, 0.846, 0.9499], ["O", 0.385, 0.8786, 0.7377], ["Be", 0.456, 0.0243, 0.8051], ["O", 0.9804, 0.447, 0.9653], ["Be", 0.879, 0.7535, 0.7529], ["Be", 0.0044, 0.6642, 0.6481], ["Si", 0.0618, 0.0646, 0.8301], ["O", 0.5168, 0.471, 0.6386], ["O", 0.9722, 0.9839, 0.642], ["Be", 0.0533, 0.1332, 0.9452], ["O", 0.6422, 0.8373, 0.6392], ["O", 0.7608, 0.7756, 0.7426], ["Be", 0.7347, 0.8239, 0.8574], ["O", 0.6912, 0.4013, 0.7932], ["Si", 0.1194, 0.4435, 0.9509], ["Be", 0.279, 0.5927, 0.8193], ["Be", 0.9796, 0.3385, 0.6786], ["O", 0.6975, 0.3427, 0.9607], ["O", 0.1149, 0.298, 0.9621], ["Si", 0.4695, 0.5843, 0.7099], ["Be", 0.7158, 0.0436, 0.7096], ["Be", 0.8301, 0.369, 0.8577], ["O", 0.7004, 0.1327, 0.7331], ["O", 0.625, 0.1901, 0.9108], ["O", 0.6983, 0.3845, 0.8689], ["O", 0.6362, 0.6861, 0.7896], ["O", 0.8438, 0.8634, 0.9161], ["Be", 0.5653, 0.8951, 0.8262], ["Be", 0.2488, 0.7979, 0.8291], ["Si", 0.9786, 0.7861, 0.8107], ["Be", 0.1175, 0.6154, 0.6902], ["O", 0.8852, 0.7056, 0.6382], ["O", 0.0943, 0.4454, 0.9174], ["Be", 0.0696, 0.0028, 0.7716], ["Si", 0.2511, 0.5031, 0.6594], ["O", 0.4197, 0.8818, 0.8185], ["Be", 0.3106, 0.1616, 0.7973], ["Be", 0.5646, 0.246, 0.9419], ["O", 0.292, 0.9676, 0.9152], ["Be", 0.6981, 0.518, 0.8146], ["O", 0.1632, 0.7879, 0.6376], ["O", 0.9489, 0.8981, 0.8294], ["O", 0.1028, 0.0556, 0.7428], ["O", 0.3057, 0.6468, 0.6397], ["Be", 0.4614, 0.7995, 0.745], ["Si", 0.5238, 0.3361, 0.6495], ["Be", 0.1772, 0.2131, 0.9105], ["Si", 0.5466, 0.6341, 0.8181], ["O", 0.7392, 0.1081, 0.634], ["Be", 0.034, 0.5186, 0.8405], ["O", 0.9832, 0.4847, 0.8713], ["Si", 0.2647, 0.0304, 0.944], ["O", 0.4135, 0.1437, 0.9608], ["O", 0.1866, 0.6311, 0.8331], ["Be", 0.2979, 0.7926, 0.6512], ["O", 0.4344, 0.6582, 0.7355], ["O", 0.9708, 0.8416, 0.7781], ["O", 0.4377, 0.1769, 0.8718], ["O", 0.805, 0.2074, 0.8697], ["O", 0.2712, 0.9062, 0.8627], ["O", 0.9862, 0.5601, 0.7769], ["O", 0.5239, 0.328, 0.9181], ["O", 0.2545, 0.578, 0.9636], ["O", 0.8172, 0.1421, 0.9644], ["Si", 0.4583, 0.4389, 0.9207], ["Be", 0.8195, 0.4005, 0.6515], ["Si", 0.3144, 0.0662, 0.8522], ["O", 0.9555, 0.5064, 0.6358], ["O", 0.1687, 0.6968, 0.9016], ["O", 0.8565, 0.6263, 0.8153], ["O", 0.5584, 0.1195, 0.7803], ["O", 0.5945, 0.7749, 0.8387], ["O", 0.892, 0.4113, 0.7302], ["O", 0.5521, 0.3371, 0.6838], ["O", 0.1304, 0.0999, 0.6869], ["O", 0.3616, 0.5202, 0.6837], ["Be", 0.6398, 0.574, 0.8699], ["O", 0.2999, 0.3571, 0.91], ["Be", 0.8009, 0.1673, 0.6652], ["O", 0.7716, 0.7191, 0.8693], ["O", 0.812, 0.9757, 0.8698], ["Be", 0.9454, 0.7144, 0.7006], ["O", 0.0354, 0.8309, 0.8913], ["O", 0.1937, 0.1238, 0.9369], ["Be", 0.7494, 0.2874, 0.7267], ["O", 0.6102, 0.3119, 0.7384], ["O", 0.484, 0.4565, 0.7242], ["O", 0.9527, 0.1922, 0.6711], ["O", 0.4582, 0.9301, 0.6383], ["Be", 0.6539, 0.7841, 0.7648], ["O", 0.1463, 0.1016, 0.7991], ["O", 0.5534, 0.5478, 0.8967], ["O", 0.6162, 0.7014, 0.6957], ["O", 0.9991, 0.6444, 0.6816], ["O", 0.1992, 0.369, 0.6393], ["Be", 0.6178, 0.0415, 0.7586], ["O", 0.1339, 0.8211, 0.816]]}, "structure_after_r2scan": {"lattice_angstrom": [[9.567, 5.524, 0.0], [-9.567, 5.524, 0.0], [0.0, 0.0, 46.809]], "sites_fractional": [["Ga", 0.9963, 0.5004, 0.598], ["Ga", 0.1648, 0.8295, 0.5996], ["Ga", 0.9977, 0.9988, 0.602], ["Ga", 0.1714, 0.3381, 0.6015], ["Ga", 0.331, 0.6632, 0.5993], ["Ga", 0.3393, 0.1701, 0.601], ["Ga", 0.5031, 0.4988, 0.5999], ["Ga", 0.6639, 0.8312, 0.5998], ["Ga", 0.4913, 0.9948, 0.5986], ["Ga", 0.6681, 0.336, 0.5957], ["Ga", 0.8378, 0.6703, 0.6], ["Ga", 0.8239, 0.1593, 0.5976], ["N", 0.1662, 0.6629, 0.5848], ["N", 0.3292, 0.9994, 0.5862], ["N", 0.1676, 0.1679, 0.5887], ["N", 0.337, 0.5009, 0.586], ["N", 0.4967, 0.8305, 0.5853], ["N", 0.4999, 0.3337, 0.584], ["N", 0.6689, 0.6681, 0.5868], ["N", 0.8325, 0.9972, 0.5857], ["N", 0.659, 0.1633, 0.5845], ["N", 0.8325, 0.504, 0.5838], ["N", 0.0034, 0.8382, 0.5857], ["N", 0.9972, 0.3292, 0.5875], ["Ga", 0.1671, 0.6666, 0.5437], ["Ga", 0.3325, 0.0002, 0.5443], ["Ga", 0.1666, 0.1665, 0.5455], ["Ga", 0.3342, 0.5004, 0.5443], ["Ga", 0.4996, 0.8326, 0.5439], ["Ga", 0.4994, 0.3334, 0.5434], ["Ga", 0.6673, 0.6667, 0.5447], ["Ga", 0.8337, 0.9989, 0.5442], ["Ga", 0.6651, 0.1659, 0.5432], ["Ga", 0.8335, 0.5016, 0.5431], ["Ga", 0.0007, 0.8344, 0.5444], ["Ga", 0.0003, 0.333, 0.5447], ["N", 0.0, 0.5, 0.5302], ["N", 0.1667, 0.8333, 0.5302], ["N", 0.0, 0.0, 0.5302], ["N", 0.1667, 0.3333, 0.5302], ["N", 0.3333, 0.6667, 0.5302], ["N", 0.3333, 0.1667, 0.5302], ["N", 0.5, 0.5, 0.5302], ["N", 0.6667, 0.8333, 0.5302], ["N", 0.5, 0.0, 0.5302], ["N", 0.6667, 0.3333, 0.5302], ["N", 0.8333, 0.6667, 0.5302], ["N", 0.8333, 0.1667, 0.5302], ["Ga", 0.0, 0.5, 0.4884], ["Ga", 0.1667, 0.8333, 0.4884], ["Ga", 0.0, 0.0, 0.4884], ["Ga", 0.1667, 0.3333, 0.4884], ["Ga", 0.3333, 0.6667, 0.4884], ["Ga", 0.3333, 0.1667, 0.4884], ["Ga", 0.5, 0.5, 0.4884], ["Ga", 0.6667, 0.8333, 0.4884], ["Ga", 0.5, 0.0, 0.4884], ["Ga", 0.6667, 0.3333, 0.4884], ["Ga", 0.8333, 0.6667, 0.4884], ["Ga", 0.8333, 0.1667, 0.4884], ["N", 0.1667, 0.6667, 0.4748], ["N", 0.3333, 1.0, 0.4748], ["N", 0.1667, 0.1667, 0.4748], ["N", 0.3333, 0.5, 0.4748], ["N", 0.5, 0.8333, 0.4748], ["N", 0.5, 0.3333, 0.4748], ["N", 0.6667, 0.6667, 0.4748], ["N", 0.8333, 1.0, 0.4748], ["N", 0.6667, 0.1667, 0.4748], ["N", 0.8333, 0.5, 0.4748], ["N", 0.0, 0.8333, 0.4748], ["N", 1.0, 0.3333, 0.4748], ["Ga", 0.1667, 0.6667, 0.433], ["Ga", 0.3333, 1.0, 0.433], ["Ga", 0.1667, 0.1667, 0.433], ["Ga", 0.3333, 0.5, 0.433], ["Ga", 0.5, 0.8333, 0.433], ["Ga", 0.5, 0.3333, 0.433], ["Ga", 0.6667, 0.6667, 0.433], ["Ga", 0.8333, 1.0, 0.433], ["Ga", 0.6667, 0.1667, 0.433], ["Ga", 0.8333, 0.5, 0.433], ["Ga", 0.0, 0.8333, 0.433], ["Ga", 1.0, 0.3333, 0.433], ["N", 0.0, 0.5, 0.4193], ["N", 0.1667, 0.8333, 0.4193], ["N", 0.0, 0.0, 0.4193], ["N", 0.1667, 0.3333, 0.4193], ["N", 0.3333, 0.6667, 0.4193], ["N", 0.3333, 0.1667, 0.4193], ["N", 0.5, 0.5, 0.4193], ["N", 0.6667, 0.8333, 0.4193], ["N", 0.5, 0.0, 0.4193], ["N", 0.6667, 0.3333, 0.4193], ["N", 0.8333, 0.6667, 0.4193], ["N", 0.8333, 0.1667, 0.4193], ["Ga", 0.0, 0.5, 0.3775], ["Ga", 0.1667, 0.8333, 0.3775], ["Ga", 0.0, 0.0, 0.3775], ["Ga", 0.1667, 0.3333, 0.3775], ["Ga", 0.3333, 0.6667, 0.3775], ["Ga", 0.3333, 0.1667, 0.3775], ["Ga", 0.5, 0.5, 0.3775], ["Ga", 0.6667, 0.8333, 0.3775], ["Ga", 0.5, 0.0, 0.3775], ["Ga", 0.6667, 0.3333, 0.3775], ["Ga", 0.8333, 0.6667, 0.3775], ["Ga", 0.8333, 0.1667, 0.3775], ["N", 0.1667, 0.6667, 0.3638], ["N", 0.3333, 1.0, 0.3638], ["N", 0.1667, 0.1667, 0.3638], ["N", 0.3333, 0.5, 0.3638], ["N", 0.5, 0.8333, 0.3638], ["N", 0.5, 0.3333, 0.3638], ["N", 0.6667, 0.6667, 0.3638], ["N", 0.8333, 1.0, 0.3638], ["N", 0.6667, 0.1667, 0.3638], ["N", 0.8333, 0.5, 0.3638], ["N", 0.0, 0.8333, 0.3638], ["N", 1.0, 0.3333, 0.3638], ["H", 0.3333, 1.0, 0.342], ["H", 0.1667, 0.1667, 0.342], ["H", 0.3333, 0.5, 0.342], ["H", 0.5, 0.8333, 0.342], ["H", 0.6667, 0.6667, 0.342], ["H", 0.6667, 0.1667, 0.342], ["H", 0.8333, 0.5, 0.342], ["H", 0.0, 0.8333, 0.342], ["H", 1.0, 0.3333, 0.342], ["Ga", 0.0005, 0.4997, 0.0036], ["Ga", 0.1693, 0.8427, 0.0003], ["Ga", 0.0005, 0.9995, 0.0023], ["Ga", 0.1662, 0.3293, 0.0007], ["Ga", 0.3242, 0.6567, 0.9988], ["Ga", 0.3488, 0.1672, 0.9997], ["Ga", 0.4976, 0.4992, 0.9942], ["Ga", 0.6655, 0.8334, 0.0019], ["Ga", 0.5049, 0.9997, 0.9989], ["Ga", 0.6727, 0.3365, 0.9997], ["Ga", 0.8331, 0.6728, 0.0003], ["Ga", 0.8356, 0.169, 0.0024], ["N", 0.1665, 0.6725, 0.0134], ["N", 0.3419, 0.0008, 0.0144], ["N", 0.1749, 0.1651, 0.0122], ["N", 0.3345, 0.4955, 0.0129], ["N", 0.4943, 0.8261, 0.0125], ["N", 0.5057, 0.3398, 0.012], ["N", 0.6604, 0.6633, 0.0126], ["N", 0.8326, 0.999, 0.0156], ["N", 0.6667, 0.1684, 0.0143], ["N", 0.8349, 0.5061, 0.0136], ["N", 0.0002, 0.8342, 0.0149], ["N", 0.0029, 0.3326, 0.0159], ["Ga", 0.1676, 0.6685, 0.0554], ["Ga", 0.335, 0.0002, 0.0556], ["Ga", 0.1685, 0.1669, 0.0551], ["Ga", 0.3347, 0.4997, 0.0546], ["Ga", 0.4985, 0.8323, 0.0549], ["Ga", 0.5009, 0.3354, 0.0544], ["Ga", 0.6646, 0.665, 0.0548], ["Ga", 0.833, 0.9998, 0.0564], ["Ga", 0.6658, 0.1667, 0.0555], ["Ga", 0.8328, 0.5009, 0.0556], ["Ga", 0.9999, 0.8329, 0.056], ["Ga", 0.0004, 0.3327, 0.0566], ["N", 0.0, 0.5, 0.0692], ["N", 0.1667, 0.8333, 0.0692], ["N", 0.0, 0.0, 0.0692], ["N", 0.1667, 0.3333, 0.0692], ["N", 0.3333, 0.6667, 0.0692], ["N", 0.3333, 0.1667, 0.0692], ["N", 0.5, 0.5, 0.0692], ["N", 0.6667, 0.8333, 0.0692], ["N", 0.5, 0.0, 0.0692], ["N", 0.6667, 0.3333, 0.0692], ["N", 0.8333, 0.6667, 0.0692], ["N", 0.8333, 0.1667, 0.0692], ["Ga", 0.0, 0.5, 0.111], ["Ga", 0.1667, 0.8333, 0.111], ["Ga", 0.0, 0.0, 0.111], ["Ga", 0.1667, 0.3333, 0.111], ["Ga", 0.3333, 0.6667, 0.111], ["Ga", 0.3333, 0.1667, 0.111], ["Ga", 0.5, 0.5, 0.111], ["Ga", 0.6667, 0.8333, 0.111], ["Ga", 0.5, 0.0, 0.111], ["Ga", 0.6667, 0.3333, 0.111], ["Ga", 0.8333, 0.6667, 0.111], ["Ga", 0.8333, 0.1667, 0.111], ["N", 0.1667, 0.6667, 0.1246], ["N", 0.3333, 1.0, 0.1246], ["N", 0.1667, 0.1667, 0.1246], ["N", 0.3333, 0.5, 0.1246], ["N", 0.5, 0.8333, 0.1246], ["N", 0.5, 0.3333, 0.1246], ["N", 0.6667, 0.6667, 0.1246], ["N", 0.8333, 1.0, 0.1246], ["N", 0.6667, 0.1667, 0.1246], ["N", 0.8333, 0.5, 0.1246], ["N", 0.0, 0.8333, 0.1246], ["N", 1.0, 0.3333, 0.1246], ["Ga", 0.1667, 0.6667, 0.1665], ["Ga", 0.3333, 1.0, 0.1665], ["Ga", 0.1667, 0.1667, 0.1665], ["Ga", 0.3333, 0.5, 0.1665], ["Ga", 0.5, 0.8333, 0.1665], ["Ga", 0.5, 0.3333, 0.1665], ["Ga", 0.6667, 0.6667, 0.1665], ["Ga", 0.8333, 1.0, 0.1665], ["Ga", 0.6667, 0.1667, 0.1665], ["Ga", 0.8333, 0.5, 0.1665], ["Ga", 0.0, 0.8333, 0.1665], ["Ga", 1.0, 0.3333, 0.1665], ["N", 0.0, 0.5, 0.1801], ["N", 0.1667, 0.8333, 0.1801], ["N", 0.0, 0.0, 0.1801], ["N", 0.1667, 0.3333, 0.1801], ["N", 0.3333, 0.6667, 0.1801], ["N", 0.3333, 0.1667, 0.1801], ["N", 0.5, 0.5, 0.1801], ["N", 0.6667, 0.8333, 0.1801], ["N", 0.5, 0.0, 0.1801], ["N", 0.6667, 0.3333, 0.1801], ["N", 0.8333, 0.6667, 0.1801], ["N", 0.8333, 0.1667, 0.1801], ["Ga", 0.0, 0.5, 0.2219], ["Ga", 0.1667, 0.8333, 0.2219], ["Ga", 0.0, 0.0, 0.2219], ["Ga", 0.1667, 0.3333, 0.2219], ["Ga", 0.3333, 0.6667, 0.2219], ["Ga", 0.3333, 0.1667, 0.2219], ["Ga", 0.5, 0.5, 0.2219], ["Ga", 0.6667, 0.8333, 0.2219], ["Ga", 0.5, 0.0, 0.2219], ["Ga", 0.6667, 0.3333, 0.2219], ["Ga", 0.8333, 0.6667, 0.2219], ["Ga", 0.8333, 0.1667, 0.2219], ["N", 0.1667, 0.6667, 0.2356], ["N", 0.3333, 1.0, 0.2356], ["N", 0.1667, 0.1667, 0.2356], ["N", 0.3333, 0.5, 0.2356], ["N", 0.5, 0.8333, 0.2356], ["N", 0.5, 0.3333, 0.2356], ["N", 0.6667, 0.6667, 0.2356], ["N", 0.8333, 1.0, 0.2356], ["N", 0.6667, 0.1667, 0.2356], ["N", 0.8333, 0.5, 0.2356], ["N", 0.0, 0.8333, 0.2356], ["N", 1.0, 0.3333, 0.2356], ["H", 0.3333, 1.0, 0.2574], ["H", 0.1667, 0.1667, 0.2574], ["H", 0.3333, 0.5, 0.2574], ["H", 0.5, 0.8333, 0.2574], ["H", 0.6667, 0.6667, 0.2574], ["H", 0.6667, 0.1667, 0.2574], ["H", 0.8333, 0.5, 0.2574], ["H", 0.0, 0.8333, 0.2574], ["H", 1.0, 0.3333, 0.2574], ["O", 0.6011, 0.8935, 0.7667], ["O", 0.3661, 0.179, 0.7159], ["O", 0.8337, 0.3181, 0.6754], ["O", 0.1738, 0.9134, 0.9647], ["O", 0.4026, 0.1974, 0.6382], ["O", 0.5406, 0.987, 0.9605], ["O", 0.6973, 0.8693, 0.9599], ["O", 0.0154, 0.1524, 0.9122], ["O", 0.1897, 0.1192, 0.8523], ["O", 0.8857, 0.8061, 0.6896], ["O", 0.6801, 0.3575, 0.6357], ["Be", 0.0278, 0.1039, 0.6669], ["Si", 0.0362, 0.5582, 0.9038], ["O", 0.9855, 0.1732, 0.8344], ["O", 0.8076, 0.9763, 0.7117], ["Si", 0.2599, 0.8208, 0.7169], ["O", 0.9177, 0.6686, 0.7335], ["Be", 0.8876, 0.8014, 0.8909], ["O", 0.5955, 0.5408, 0.8347], ["Si", 0.1979, 0.0717, 0.7133], ["O", 0.729, 0.0387, 0.9154], ["O", 0.3725, 0.1071, 0.8182], ["O", 0.1204, 0.4862, 0.6791], ["Si", 0.1878, 0.8633, 0.8929], ["Si", 0.5774, 0.2946, 0.8901], ["Be", 0.8503, 0.4459, 0.9479], ["Si", 0.6896, 0.0163, 0.9493], ["Be", 0.9108, 0.8362, 0.655], ["Si", 0.5772, 0.2885, 0.7725], ["Si", 0.7677, 0.8201, 0.7085], ["O", 0.8912, 0.4385, 0.8268], ["O", 0.8298, 0.7192, 0.9625], ["Be", 0.7244, 0.1569, 0.8981], ["Be", 0.8689, 0.0265, 0.9025], ["O", 0.4859, 0.4968, 0.9548], ["O", 0.9038, 0.5369, 0.9219], ["Si", 0.5042, 0.3263, 0.7144], ["Si", 0.6182, 0.9649, 0.6491], ["O", 0.7028, 0.052, 0.825], ["O", 0.1858, 0.9145, 0.7148], ["Si", 0.984, 0.5678, 0.7438], ["Be", 0.8694, 0.5067, 0.7997], ["O", 0.2791, 0.7689, 0.6855], ["O", 0.6577, 0.0327, 0.6807], ["O", 0.4261, 0.2715, 0.7759], ["O", 0.1398, 0.6551, 0.7272], ["O", 0.3758, 0.5642, 0.8153], ["Si", 0.8261, 0.115, 0.8478], ["O", 0.9651, 0.0004, 0.9632], ["Si", 0.8377, 0.8548, 0.9492], ["O", 0.3901, 0.8777, 0.7378], ["Be", 0.4616, 0.0421, 0.805], ["O", 0.9814, 0.4547, 0.9651], ["Be", 0.8845, 0.7616, 0.7526], ["Be", 0.0083, 0.6679, 0.648], ["Si", 0.0669, 0.0867, 0.8288], ["O", 0.5224, 0.4766, 0.6381], ["O", 0.9706, 0.9842, 0.6418], ["Be", 0.0536, 0.142, 0.9448], ["O", 0.6449, 0.8416, 0.6389], ["O", 0.7562, 0.7668, 0.7422], ["Be", 0.7376, 0.8342, 0.8564], ["O", 0.694, 0.4251, 0.7897], ["Si", 0.1214, 0.454, 0.9505], ["Be", 0.2742, 0.6009, 0.823], ["Be", 0.9854, 0.342, 0.6788], ["O", 0.6988, 0.3526, 0.9605], ["O", 0.1162, 0.3078, 0.9614], ["Si", 0.4819, 0.5914, 0.7106], ["Be", 0.7242, 0.0473, 0.7105], ["Be", 0.8281, 0.3946, 0.8583], ["O", 0.7102, 0.1357, 0.7343], ["O", 0.627, 0.2049, 0.9101], ["O", 0.6994, 0.4136, 0.8712], ["O", 0.6231, 0.6588, 0.7889], ["O", 0.8447, 0.8742, 0.9154], ["Be", 0.5702, 0.9086, 0.8234], ["Be", 0.2518, 0.815, 0.8274], ["Si", 0.9853, 0.811, 0.8081], ["Be", 0.1199, 0.6196, 0.6906], ["O", 0.8877, 0.7073, 0.6381], ["O", 0.0966, 0.4615, 0.9171], ["Be", 0.0789, 0.029, 0.7697], ["Si", 0.2573, 0.5103, 0.6603], ["O", 0.4227, 0.8975, 0.8175], ["Be", 0.3156, 0.1789, 0.796], ["Be", 0.564, 0.2568, 0.9423], ["O", 0.2958, 0.9853, 0.9146], ["Be", 0.6923, 0.5596, 0.8054], ["O", 0.1669, 0.7918, 0.6376], ["O", 0.9545, 0.9202, 0.8272], ["O", 0.1255, 0.0854, 0.7416], ["O", 0.312, 0.6526, 0.6401], ["Be", 0.4707, 0.8088, 0.7475], ["Si", 0.5326, 0.3434, 0.649], ["Be", 0.1809, 0.2313, 0.9111], ["Si", 0.5411, 0.6363, 0.8192], ["O", 0.7448, 0.1123, 0.6342], ["Be", 0.0299, 0.5409, 0.841], ["O", 0.982, 0.5038, 0.8721], ["Si", 0.2667, 0.0432, 0.9439], ["O", 0.4151, 0.1529, 0.961], ["O", 0.1841, 0.6494, 0.8337], ["Be", 0.3016, 0.7979, 0.6515], ["O", 0.4736, 0.6742, 0.739], ["O", 0.9816, 0.8679, 0.7754], ["O", 0.4434, 0.1973, 0.8705], ["O", 0.8035, 0.2218, 0.8691], ["O", 0.274, 0.9261, 0.8618], ["O", 0.9899, 0.5659, 0.7774], ["O", 0.5169, 0.3337, 0.919], ["O", 0.2574, 0.5884, 0.9629], ["O", 0.8182, 0.1488, 0.964], ["Si", 0.4627, 0.4541, 0.9205], ["Be", 0.8255, 0.406, 0.6514], ["Si", 0.3182, 0.0859, 0.8513], ["O", 0.961, 0.5113, 0.6356], ["O", 0.1728, 0.7152, 0.9013], ["O", 0.8565, 0.6531, 0.8098], ["O", 0.5686, 0.1348, 0.7806], ["O", 0.6024, 0.789, 0.8357], ["O", 0.8992, 0.4167, 0.73], ["O", 0.5691, 0.3522, 0.6829], ["O", 0.1368, 0.0973, 0.6851], ["O", 0.3634, 0.532, 0.6863], ["Be", 0.6537, 0.5741, 0.8689], ["O", 0.3031, 0.3757, 0.9099], ["Be", 0.8078, 0.171, 0.6653], ["O", 0.7771, 0.7305, 0.868], ["O", 0.8132, 0.9883, 0.8689], ["Be", 0.9423, 0.7109, 0.7008], ["O", 0.0396, 0.8486, 0.8901], ["O", 0.1976, 0.1386, 0.937], ["Be", 0.757, 0.2905, 0.728], ["O", 0.6187, 0.3158, 0.7372], ["O", 0.4946, 0.4617, 0.7236], ["O", 0.9594, 0.1953, 0.6715], ["O", 0.4633, 0.9365, 0.6388], ["Be", 0.6278, 0.7542, 0.762], ["O", 0.1522, 0.1253, 0.7978], ["O", 0.5621, 0.5553, 0.8959], ["O", 0.621, 0.7076, 0.6942], ["O", 0.0011, 0.6469, 0.6815], ["O", 0.2095, 0.3773, 0.6399], ["Be", 0.6316, 0.0492, 0.761], ["O", 0.1381, 0.8399, 0.8141]]}, "definitions": "The barrier for holes is the channel's valence edge less the insulator's, and that for electrons is the insulator's conduction edge less the channel's. By our own rule, the glass's valence edge passes over one filled level for every 20 anions, which in oxides usually puts it 0.2 to 0.7 eV under the highest, and with nitrogen can put it further. Its conduction edge passes over up to as many empty levels that are spread over fewer than ten atoms.", "run_times": ["r²SCAN and HSE06 on the channel's crystal (4 atoms): 11 s on 16 vCPUs (Intel Xeon).", "melt, quench and vibrations of the glass with PET-MAD, 6 runs (132 atoms): 2,958 to 4,995 s each on 4 vCPUs (AMD EPYC).", "r²SCAN relaxation of the glass in the DFT code, 6 runs (132 atoms): 100 to 735 s each on 16 vCPUs (AMD EPYC, Intel Xeon).", "levels of the glass in the DFT code, once with HSE06 and twice with dielectric-dependent PBE0, 6 runs (132 atoms): 166 to 368 s each on 16 vCPUs (AMD EPYC, Intel Xeon).", "melt and quench of the insulator on the channel with PET-MAD, 10 runs (314 atoms): 649 to 1,782 s each on 16 vCPUs (AMD EPYC, Intel Xeon).", "r²SCAN relaxation of the stack in the DFT code, 10 runs (404 atoms): 347 to 1,100 s each on 16 vCPUs (AMD EPYC, Intel Xeon)."]}